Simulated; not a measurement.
{"formula": "ZrOS", "space_group": "P2_13", "property": "point defect", "of": {"defect": "O on S's site"}, "method": {"name": "r²SCAN supercell at one k-point, searched from several starting structures in PBEsol, corrected for its size, and set against HSE06's band edges", "program": "VASP 6.6.1, with our DFT code for the band edges and the permittivity, and pydefect 0.10.1 for the correction", "known_error": "This sort of defect wasn't checked systematically, but donors' levels deeper than 0.1 eV were 0.4 eV from measured ones on average, and anion vacancies' 0.6 eV; formation energies were 0.5 eV off for Schottky and Frenkel pairs, nearly all in halides, and a like calculation of neutral oxygen vacancies was 0.8 eV off."}, "notes": ["O₂ is taken as no richer than at 1000 K and 1 bar, and all else is at 0 K.", "An electron that might trap itself beside it wasn't sought. Only the nearest neighbours are listed, so longer bonds may be left out. HSE06 often makes so wide a gap too narrow, by a few tenths of an eV or, in the widest, by over 2 eV, so levels may lie further from one edge or both than is given, and one just inside the true gap may be missed. The edges' error also passes into the formation energies of charged states, and of those with a shallow or localised carrier.", "The remaining notes are on the crystal's structure and ground state.", "The gap in r²SCAN is typically 20 to 30% too narrow, by our tests."], "caution": "Some of these results are doubtful; see the notes after them.", "values": {"host_band_gap_eV": 3.54, "stable_charges": [0], "transition_levels": [], "formation_energy_with_fermi_level_at_valence_band_top_eV": {"0": 1.29}, "formation_energy_with_fermi_level_in_mid_gap_eV": 1.29, "growth_for_these_energies": {"favours_the_defect": "most", "chemical_potentials_from_elements_at_0_K_eV": {"O": -2.94, "S": -0.11}, "in_equilibrium_with": ["solid ZrO₂ from the Materials Project"]}, "opposite_growth": {"chemical_potentials_from_elements_at_0_K_eV": {"O": -3.31, "S": -0.29}, "in_equilibrium_with": ["solid ZrS₂ from the Materials Project"], "adds_to_formation_energy_eV": 0.18}}, "structure": {"cell": {"a": 5.723}, "sites": [["Zr", "4a", 0.3213, 0.3213, 0.3213], ["O", "4a", 0.905, 0.905, 0.905], ["S", "4a", 0.5821, 0.5821, 0.5821]], "relaxed_in": "r²SCAN", "starting_structure": "a measured one from the Crystallography Open Database"}, "ground_state": {"method": "r²SCAN", "program": "our DFT code", "energy_above_hull_meV_per_atom": 0, "magnetic_order": "none"}, "notes_on_the_results": {"notes": ["Charges from +2 to −2 were calculated, in a supercell of 48 atoms whose images lie 9.9 Å apart. There, at one mean-value k-point, away from Γ, VASP relaxed 19 defect structures with PBEsol, and then, with r²SCAN, the best at each charge that the defect held. A relaxation stops, often at its first step in the second functional, once it is predicted to gain under 4 meV more in the first or 8 meV in the second, and that gain is counted. One that runs out of steps may have up to 50 meV left. The size correction (after Kumagai and Oba) uses a static permittivity of 16.9.", "Aligned by the mean electrostatic potential, HSE06's valence-band top lies 0.42 eV below r²SCAN's, and its conduction-band bottom 0.27 eV above r²SCAN's, whose gap is 2.85 eV with the supercell's settings. Unless it is said below, a deep level stays put while those edges move, so its depth changes by that edge's shift.", "The defect is neutral at every Fermi level, with no level in the gap.", "At a charge of 0, it has 3 Zr at 2.05 to 2.55 Å and 5 O at 2.57 to 3.27 Å, where S had 4 Zr at 2.59 to 2.74 Å and 6 O at 2.97 to 3.11 Å (of which 1 Zr is now 3.13 Å away and 1 O is now 3.43 Å away), and lies 0.5 Å off the site.", "With the Fermi level at the valence-band top, the formation energy is 5.56 eV at a charge of +2. By these runs that charge is never stable, and in a larger cell the defect may not keep it.", "The remaining notes are on the crystal's structure and ground state.", "An estimate puts this formula's other structure higher. It rests on a stored DFT result in our DFT code's r²SCAN+rVV10, shifted by a fit to the scale of our DFT code's r²SCAN. Only the shift depends on a structure that a learned potential relaxed."]}, "run_times": {"this_property": ["Our DFT code, r²SCAN single point (12 atoms, 54 k-points): 7 s on 4 vCPUs (AMD EPYC).", "Our DFT code, HSE06 single point with band energies (12 atoms, 54 k-points, bands at 3 k-points): 35 s on 16 vCPUs (AMD EPYC).", "Our DFT code, r²SCAN single point with band energies (12 atoms, 5×5×5 k-mesh, bands at 4 k-points): 8 s on 4 vCPUs (AMD EPYC).", "Our DFT code, r²SCAN DFPT Γ-point phonons, permittivity and Born charges with their ground state (12 atoms, 54 k-points, further k-points of its own for the field's response): 15 s on 16 vCPUs (AMD EPYC).", "pydefect, finite-size charge corrections, 22 runs: 2 to 4 s each on 4 vCPUs (Intel Xeon), summing to 51 s.", "Its runs, timed or not, include those on the perfect crystal, and any on an element, but not those behind its hull of competing phases."]}}